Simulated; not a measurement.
{"formula": "YMn4S8", "space_group": "R-3m", "property": "electric field gradients and quadrupole couplings", "method": {"name": "r²SCAN", "program": "dft", "known_error": "In our tests on 74 crystals, none a known magnet or with a U, 83 quadrupole couplings lay typically 10% from the measured ones, but small ones can be far off, and in four salts with nearly degenerate d orbitals Fe's Mössbauer splittings were mostly 1.6 to 3 times too large."}, "notes": ["The gradients are for atoms at rest. Vzz is the tensor's principal value of largest size. A coupling is the size of eQVzz/h, for the isotope's tabulated quadrupole moment Q (Stone, IAEA, INDC(NDS)-0833, 2021). A site's number counts its element's sites in the structure's order.", "The gradients are those of the magnetic state, whose order, uneven filling of the orbitals or slight distortion can give a site a gradient or an asymmetry that the structure's symmetry forbids. Where it makes a site's atoms differ, the largest is given. An NQR line leaves out the hyperfine field of that order, which would split it.", "The remaining notes are on the crystal's structure and ground state.", "Without a U, r²SCAN can turn an insulating sulfide or selenide with moments into a metal, as r²SCAN did GaV₄S₈ in our tests, though most such metals had no gap in HSE06 either.", "r²SCAN can give a metal moments that are too large, or that the real one lacks, and can choose the wrong order."], "caution": "Some of these results are doubtful; see the notes after them.", "values": {"sites": {"Y": {"Vzz_1e21_V_per_m2": -6.31, "asymmetry": 0.0}, "Mn1": {"Vzz_1e21_V_per_m2": 0.43, "asymmetry": 0.0, "Vzz_axis": "along c", "isotope": "55Mn", "quadrupole_coupling_size_MHz": 3.45, "highest_NQR_line_MHz": 1.04}, "Mn2": {"Vzz_1e21_V_per_m2": -1.3, "asymmetry": 0.34, "Vzz_axis": "towards a neighbouring S", "isotope": "55Mn", "quadrupole_coupling_size_MHz": 10.4, "highest_NQR_line_MHz": 3.05}, "S1": {"Vzz_1e21_V_per_m2": -2.79, "asymmetry": 0.0, "isotope": "33S", "quadrupole_coupling_size_MHz": 4.68, "highest_NQR_line_MHz": 2.34}, "S2": {"Vzz_1e21_V_per_m2": -5.92, "asymmetry": 0.4, "isotope": "33S", "quadrupole_coupling_size_MHz": 9.94, "highest_NQR_line_MHz": 5.1}}}, "structure": {"cell": {"a": 7.036, "c": 19.077}, "sites": [["Y", "3a", 0, 0, 0], ["Mn", "3b", 0, 0, 0.5], ["Mn", "9d", 0.5, 0, 0.5], ["S", "6c", 0, 0, 0.234], ["S", "18h", 0.1623, 0.8377, 0.0964]], "relaxed_in": "r²SCAN", "starting_structure": "a calculated one from the Alexandria database"}, "ground_state": {"method": "r²SCAN", "program": "dft", "energy_above_hull_meV_per_atom": 66, "magnetic_order": "ferrimagnetic", "kind_of_order_is_decided_in_this_method": false}, "notes_on_the_results": {"notes": ["By Löwdin's projections, Mn1's d orbitals hold 5.37 electrons, and dxy + dx²−y² − (dxz + dyz)/2 − dz² is +0.01, with z along the axis of Vzz; Mn2's d orbitals hold 5.35 electrons, and dxy + dx²−y² − (dxz + dyz)/2 − dz² is −0.01, with z along the axis of Vzz. These counts move charge from anions to cations, so they compare only between sites with like neighbours, and to about 0.03 electron. A positive imbalance makes Vzz more positive, but uneven p orbitals, which aren't counted, often outweigh it.", "At Y, S1 and S2, a coarser mesh of k-points may change the gradient by up to a quarter, or by 0.04 × 10²¹ V/m² where it is small.", "The remaining notes are on the crystal's structure and ground state.", "The magnetic order is undecided, since the lowest states are too close to rank with confidence.", "The Mn ions lie on a symmetry axis and, by a rough count from the net moment, may have their d level partly filled, and no run started from a Jahn–Teller distortion that alternates from ion to ion. So r²SCAN could have missed a gap that needs such a distortion, or an order of the orbitals or charges."]}, "run_times": {"this_property": ["r²SCAN single point with electric field gradients, 2 runs (13 atoms, spin-polarised): 19 s (7×7×7 k-mesh) and 29 s (9×9×9 k-mesh) on 16 vCPUs (AMD EPYC).", "r²SCAN single point (13 atoms, 7×7×7 k-mesh, spin-polarised): 28 s on 16 vCPUs (AMD EPYC).", "Together these used 20 vCPU-minutes."]}}